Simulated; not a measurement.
{"formula": "Mg2Rh3Al9", "space_group": "C2/c", "property": "electric field gradients and quadrupole couplings", "method": {"name": "r²SCAN", "program": "dft", "known_error": "In our tests on 74 crystals, 83 quadrupole couplings of various elements lay typically 10% from the measured ones, and within 25% four times in five, though small ones can be far off."}, "notes": ["The gradients are for atoms at rest. Vzz is the tensor's principal value of largest size. A coupling is the size of eQVzz/h, for the isotope's tabulated quadrupole moment Q (Stone, IAEA, INDC(NDS)-0833, 2021). A site's number counts its element's sites in the structure's order."], "caution": "Some of these results are doubtful; see the notes after them.", "structure": {"cell": {"a": 12.834, "b": 7.419, "c": 10.256, "beta": 113.59}, "sites": [["Mg", "8f", 0.1656, 0.0837, 0.2501], ["Rh", "4c", 0.25, 0.25, 0], ["Rh", "8f", 0.0863, 0.2394, 0.4977], ["Al", "4e", 0, 0.3684, 0.25], ["Al", "8f", 0.0597, 0.0859, 0.9287], ["Al", "8f", 0.1026, 0.4176, 0.0596], ["Al", "8f", 0.108, 0.3103, 0.7475], ["Al", "8f", 0.2262, 0.4177, 0.4281]], "relaxed_in": "r²SCAN", "starting_structure": "a calculated one from the Alexandria database"}, "values": {"sites": {"Mg": {"Vzz_1e21_V_per_m2": -0.28, "asymmetry": 0.78, "isotope": "25Mg", "quadrupole_coupling_size_MHz": 1.37, "highest_NQR_line_MHz": 0.376}, "Rh1": {"Vzz_1e21_V_per_m2": -6.2, "asymmetry": 0.03}, "Rh2": {"Vzz_1e21_V_per_m2": null}, "Al1": {"Vzz_1e21_V_per_m2": -2.36, "asymmetry": 0.23, "Vzz_axis": "at 22° to its shortest bond (to Rh)", "isotope": "27Al", "quadrupole_coupling_size_MHz": 8.37, "highest_NQR_line_MHz": 2.49}, "Al2": {"Vzz_1e21_V_per_m2": 2.76, "asymmetry": 0.02, "Vzz_axis": "at 80° to its shortest bond (to Rh)", "isotope": "27Al", "quadrupole_coupling_size_MHz": 9.78, "highest_NQR_line_MHz": 2.93}, "Al3": {"Vzz_1e21_V_per_m2": 3.34, "asymmetry": 0.13, "Vzz_axis": "at 82° to its shortest bond (to Rh)", "isotope": "27Al", "quadrupole_coupling_size_MHz": 11.8, "highest_NQR_line_MHz": 3.54}, "Al4": {"Vzz_1e21_V_per_m2": -2.41, "asymmetry": 0.05, "Vzz_axis": "at 21° to its shortest bond (to Rh)", "isotope": "27Al", "quadrupole_coupling_size_MHz": 8.55, "highest_NQR_line_MHz": 2.56}, "Al5": {"Vzz_1e21_V_per_m2": 2.87, "asymmetry": 0.01, "Vzz_axis": "at 79° to its shortest bond (to Rh)", "isotope": "27Al", "quadrupole_coupling_size_MHz": 10.2, "highest_NQR_line_MHz": 3.06}}}, "ground_state": {"method": "r²SCAN", "program": "dft", "energy_above_hull_meV_per_atom": 28, "magnetic_order": "none"}, "notes_on_the_results": {"notes": ["In 10²¹ V/m², Vzz comes out as +1.59 (asymmetry 0.41) at Rh2. That isn't given as a value, since it changes much with the k-points.", "By Löwdin's projections, Al2's p orbital along the axis of Vzz holds 0.75 electrons, and the two across it 0.82 each on average; Al3's p orbital along the axis of Vzz holds 0.65 electrons, and the two across it 0.81 each on average; Al5's p orbital along the axis of Vzz holds 0.75 electrons, and the two across it 0.82 each on average. These counts move charge from anions to cations, so they compare only between sites with like neighbours, and to about 0.03 electron. In our tests an imbalance of under 0.2 electron followed the gradient poorly.", "At Mg and Rh1, a coarser mesh of k-points may change the gradient by up to a quarter, or by 0.04 × 10²¹ V/m² where it is small."]}, "run_times": {"this_property": ["r²SCAN single point with electric field gradients, 2 runs (28 atoms): 10 s (144 k-points) and 15 s (240 k-points) on 16 vCPUs (AMD EPYC).", "r²SCAN single point (28 atoms, 192 k-points): 21 s on 16 vCPUs (AMD EPYC).", "Together these used 12 vCPU-minutes."]}}